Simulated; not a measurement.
{"formula": "Rb3HoSc2S6", "space_group": "C2/m", "property": "orbital make-up of the electronic states", "method": {"name": "r²SCAN+rVV10, with Löwdin's projections of the states", "program": "our DFT code", "known_error": "In our tests on 61 crystals, our DFT code and VASP agreed within 0.05 eV on a centre and 1 point on a share nine times in ten, but another choice of orbitals often changes a share by 10 to 60% of itself, and typically moves a centre by 0.1 eV, or by 0.3 for an early metal's d and 0.7 for a metal's p."}, "notes": ["Our DFT code projects the states on free atoms' orbitals, made orthogonal by Löwdin's method, and our own script averages over energy, so counts and shares are approximate.", "A shell's centre is the mean energy of the middle 80% of its filled states, over all its element's atoms, and its marks are the means around their 10% and 90% points. Its count includes its share of the bonds, so a formally empty shell has one too.", "Energies are from the valence-band top, and states are counted down to −17 eV. A shell may have gaps between its marks, so its centre is a mean and needn't be a level. Weight in a distant band can pull a mark far out, and the centre too.", "The shares of the highest filled and the lowest empty state are means over any states that are degenerate with them. Those within 0.3 eV can differ, since a flatter band nearby can outweigh that state.", "The rest of the states lies in shells that aren't named, such as most elements' outer s, or in no orbital, as between the atoms. Most metals' empty p shells aren't projected on, so their neighbours' counts and shares take in part of that weight.", "The d shells of Ho and Sc are wide enough to take in part of the neighbours' states, so their weight in the filled states can be too high.", "These states are calculated without spin–orbit coupling, which would split Rb 4p.", "The remaining notes are on the crystal's structure and ground state.", "Ho is calculated as trivalent, with its 4f electrons held in the core, so their moment and levels are left out. Its PAW file is pslibrary's, regenerated with an added f projector that was set by agreement with VASP.", "The gap in r²SCAN+rVV10 is usually too narrow, but the 4f levels that are left out, above all Pr's and Tb's, can really lie inside a wide gap, and make the real one narrower still."], "structure": {"cell": {"a": 6.743, "b": 11.682, "c": 7.899, "beta": 106.56}, "sites": [["Rb", "2a", 0, 0, 0], ["Rb", "4g", 0, 0.3357, 0], ["Ho", "2d", 0, 0.5, 0.5], ["Sc", "4h", 0, 0.1669, 0.5], ["S", "4i", 0.2179, 0, 0.6866], ["S", "8j", 0.2347, 0.3278, 0.6876]], "relaxed_in": "r²SCAN+rVV10", "starting_structure": "a calculated one from the Alexandria database"}, "values": {"filled_shells": {"Rb 4p": {"electrons_per_atom": 6.0, "centre_eV": -10.48, "lower_mark_eV": -11.3, "upper_mark_eV": -10.2}, "Ho 5d": {"electrons_per_atom": 1.8, "centre_eV": null, "lower_mark_eV": null, "upper_mark_eV": -1.2}, "Sc 3d": {"electrons_per_atom": 1.5, "centre_eV": null, "lower_mark_eV": null, "upper_mark_eV": -1.1}, "S 3p": {"electrons_per_atom": 5.0, "centre_eV": -1.69, "lower_mark_eV": -2.9, "upper_mark_eV": -0.6}}, "shares_within_0.3_eV_of_the_valence_band_top_percent": {"S 3p": 95, "Sc 3d": 2, "Ho 5d": 1, "the rest": 2}, "shares_within_0.3_eV_of_the_conduction_band_bottom_percent": {"Sc 3d": 59, "Ho 5d": 17, "S 3p": 7, "the rest": 18}, "shares_of_the_highest_filled_state_percent": {"S 3p": 99, "the rest": 1}, "shares_of_the_lowest_empty_state_percent": {"Sc 3d": 56, "Ho 5d": 18, "S 3p": 5, "the rest": 21}}, "ground_state": {"method": "r²SCAN+rVV10", "program": "our DFT code", "energy_above_hull_meV_per_atom": 6, "magnetic_order_without_4f_moments": "none"}, "notes_on_the_results": {"notes": ["Part of Ho 5d lies far down, among the s bands, which pull its lower mark down to −11.5 eV, and can pull its centre too, which comes out at −3.32 eV, so neither is given as a value.", "Part of Sc 3d lies far down, among the s bands, which pull its lower mark down to −8.4 eV, and can pull its centre too, which comes out at −2.21 eV, so neither is given as a value.", "The highest energy at which Rb 4p holds most of the states is −9.86 eV, and the next band begins 6.30 eV above that."]}, "run_times": {"this_property": ["Our DFT code, r²SCAN+rVV10 single point with density of states (12 atoms, 100 k-points, 800-point k-mesh for the density of states): 47 s on 16 vCPUs (Intel Xeon)."]}}